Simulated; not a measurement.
{"formula": "TiPd4Au2", "space_group": "C2/m", "property": "relaxed structure and formation energy", "method": {"name": "r²SCAN", "program": "dft", "known_error": "On alloys and other crystals with few anions or none in our tests, it missed measured formation enthalpies by 0.05 eV per atom and volumes by 1.5% on average. Its competing phases and elements may have used any of our builds. Put on one zero, their energies agreed within 0.13 meV per atom in nine of ten, but about one magnetic run in fifty ended in another state."}, "notes": ["A learned potential took the relaxation's first steps, and DFT finished it. No distortion of lower symmetry was looked for, except any that an order of spins or orbitals brings, so the crystal may be unstable against one.", "The values with spin–orbit coupling rest on a further run, with no atom moved. All the others leave it out.", "The hull is built from a list of measured and predicted phases of these elements, in the same method. Most of those were relaxed by a learned potential and then loosely by DFT, which in a few left the potential's cell as it was.", "In our tests the cohesive energies of 22 transition metals missed by 0.4 eV per atom on average, and a compound carries its elements' errors in proportion.", "The states at the Fermi level are averaged over about 0.1 eV.", "A label such as Pd1 counts that element's sites, in the structure's order.", "The formation energy is relative to ω-Ti (lower in r²SCAN than its usual form), fcc Pd (ferromagnetic in r²SCAN, unlike the real metal; the moments lower that metal by about 10 meV per Pd atom) and fcc Au.", "Our list of phases has no other structure of this formula, so none was compared."], "structure": {"cell": {"a": 9.015, "b": 3.86, "c": 6.338, "beta": 97.59}, "sites": [["Ti", "2a", 0, 0, 0], ["Pd", "4i", 0.2892, 0, 0.8661], ["Pd", "4i", 0.4307, 0, 0.2745], ["Au", "4i", 0.1433, 0, 0.4234]], "relaxed_in": "r²SCAN", "before_relaxation": {"source": "a calculated one from the Alexandria database", "space_group": "C2/m", "cell": {"a": 9.09, "b": 3.907, "c": 6.381, "beta": 97.56}, "sites": [["Ti", "2a", 0, 0, 0], ["Pd", "4i", 0.2889, 0, 0.8662], ["Pd", "4i", 0.4314, 0, 0.2744], ["Au", "4i", 0.1434, 0, 0.4236]]}}, "values": {"formation_energy_eV_per_atom": -0.388, "energy_above_hull_meV_per_atom": 43, "cohesive_energy_eV_per_atom": 4.38, "band_gap_eV": 0.0, "states_at_fermi_level_per_eV_per_atom": 0.65, "unenhanced_sommerfeld_coefficient_mJ_per_K2_per_mol_of_atoms": 1.52, "density_g_per_cm3": 13.18, "volume_Å3_per_atom": 15.62, "magnetic_order": "none", "formation_energy_with_spin_orbit_eV_per_atom": -0.394, "band_gap_with_spin_orbit_eV": 0.0, "states_at_fermi_level_with_spin_orbit_per_eV_per_atom": 0.64, "dimensions_of_bonding": 3, "is_polar": false, "nearest_neighbours_Å": {"Pd–Pd": 2.72, "Ti–Pd": 2.73, "Pd–Au": 2.78}, "neighbours": {"Ti": "10 Pd (4 at 2.73, 4 at 2.76 and 2 at 2.85 Å) and 2 Au at 2.82 Å [cuboctahedron]", "Pd1": "6 Pd at 2.72 to 2.83 Å, 3 Ti (2 at 2.76 and 1 at 2.85 Å) and 3 Au (2 at 2.78 and 1 at 2.94 Å) [cuboctahedron]", "Pd2": "2 Ti at 2.73 Å, 5 Pd at 2.73 to 2.96 Å and 5 Au (2 at 2.79, 2 at 2.86 and 1 at 2.87 Å) [cuboctahedron]", "Au": "8 Pd at 2.78 to 2.94 Å, 3 Au (2 at 2.81 and 1 at 2.88 Å) and 1 Ti at 2.82 Å [cuboctahedron]"}, "shortest_distances_of_other_pairs_Å": {"Ti–Ti": 3.86}, "lowest_mixture_of_other_formulas": [{"formula": "TiPd6Au5", "space_group": "Cmmm", "share_of_atoms": 0.49, "formation_energy_eV_per_atom": -0.308, "structure_is_from": "Alexandria"}, {"formula": "TiPd3", "space_group": "P6_3/mmc", "share_of_atoms": 0.327, "formation_energy_eV_per_atom": -0.658, "structure_is_from": "the Materials Project"}, {"formula": "TiPd4Au4", "space_group": "I4/mmm", "share_of_atoms": 0.184, "formation_energy_eV_per_atom": -0.354, "structure_is_by_analogy": true}], "energy_above_that_mixture_meV_per_atom": 43}, "notes_on_the_results": {"notes": ["No lower state came from starting with parallel or opposed spins."]}, "run_times": {"relaxation_and_ground_state": ["The learned potential PET-MAD, first guess at the structure, which DFT may not use (7 atoms): 10 s on 4 vCPUs (AMD EPYC).", "r²SCAN single point, 7 runs (7 atoms): from 8 s (320 k-points, light settings) to 32 s (810 k-points) on 4 vCPUs, summing to 1.9 min.", "r²SCAN single point, 4 runs (14 atoms, spin-polarised, light settings): from 14 s to 23 s (both of those: 160 k-points) on 16 vCPUs, summing to 74 s.", "r²SCAN relaxation (7 atoms, 360 k-points, 5 steps): 7 s on 16 vCPUs (AMD EPYC).", "r²SCAN single point with band energies (7 atoms, 400 k-points, bands at 546 k-points): 20 s on 16 vCPUs (Intel Xeon).", "r²SCAN single point with density of states (7 atoms, 192 k-points, 1,536-point k-mesh for the density of states): 8 s on 16 vCPUs (AMD EPYC).", "r²SCAN+SOC single point with density of states (7 atoms, 192 k-points, 1,536-point k-mesh for the density of states): 36 s on 16 vCPUs (Intel Xeon).", "Together these used 47 vCPU-minutes."]}}